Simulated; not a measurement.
{"formula": "C24H26CuO4", "space_group": "P-1", "property": "electric field gradients and quadrupole couplings", "method": {"name": "r²SCAN+rVV10", "program": "dft", "known_error": "In our tests on 74 crystals, none a known magnet or with a U, 83 quadrupole couplings lay typically 10% from the measured ones, but small ones can be far off, and in four salts with nearly degenerate d orbitals Fe's Mössbauer splittings were mostly 1.6 to 3 times too large."}, "notes": ["The gradients are for atoms at rest. Vzz is the tensor's principal value of largest size. A coupling is the size of eQVzz/h, for the isotope's tabulated quadrupole moment Q (Stone, IAEA, INDC(NDS)-0833, 2021). A site's number counts its element's sites in the structure's order.", "The gradients are those of the magnetic state, whose order, uneven filling of the orbitals or slight distortion can give a site a gradient or an asymmetry that the structure's symmetry forbids. Where it makes a site's atoms differ, the largest is given. An NQR line leaves out the hyperfine field of that order, which would split it.", "Our tests had no ²H. Where water or a CH₃, NH₃ or NH₄ group turns, a measured coupling is an average, and can be far smaller.", "The remaining notes are on the crystal's structure and ground state.", "r²SCAN binds monovalent Cu in oxides too weakly against divalent Cu and the metal, by about 0.1 eV for each Cu atom in our test against measurement. So it makes Cu₂O unstable against CuO and Cu, though the real one is stable.", "Without a U, the gap in r²SCAN+rVV10 of a compound with moments on an open d shell can be several times too narrow.", "r²SCAN+rVV10 can choose the wrong magnetic order, or give one to a crystal that really has none."], "caution": "Some of these results are doubtful; see the notes after them.", "values": {"sites": {"Cu": {"Vzz_1e21_V_per_m2": 4.2, "asymmetry": 0.64, "Vzz_axis": "at 44° to its shortest bond (to O)", "isotope": "63Cu", "quadrupole_coupling_size_MHz": 22.4, "highest_NQR_line_MHz": 11.9}, "H1": {"Vzz_1e21_V_per_m2": 2.76, "asymmetry": 0.03, "isotope": "2H", "quadrupole_coupling_size_MHz": 0.191, "highest_NQR_line_MHz": 0.144}, "H2": {"Vzz_1e21_V_per_m2": 2.73, "asymmetry": 0.03, "isotope": "2H", "quadrupole_coupling_size_MHz": 0.189, "highest_NQR_line_MHz": 0.143}, "H3": {"Vzz_1e21_V_per_m2": 2.84, "asymmetry": 0.06, "isotope": "2H", "quadrupole_coupling_size_MHz": 0.196, "highest_NQR_line_MHz": 0.151}, "H4": {"Vzz_1e21_V_per_m2": 2.89, "asymmetry": 0.07, "isotope": "2H", "quadrupole_coupling_size_MHz": 0.2, "highest_NQR_line_MHz": 0.153}, "H5": {"Vzz_1e21_V_per_m2": 2.71, "asymmetry": 0.03, "isotope": "2H", "quadrupole_coupling_size_MHz": 0.187, "highest_NQR_line_MHz": 0.142}, "H6": {"Vzz_1e21_V_per_m2": 2.9, "asymmetry": 0.06, "isotope": "2H", "quadrupole_coupling_size_MHz": 0.201, "highest_NQR_line_MHz": 0.154}, "H7": {"Vzz_1e21_V_per_m2": 2.69, "asymmetry": 0.04, "isotope": "2H", "quadrupole_coupling_size_MHz": 0.186, "highest_NQR_line_MHz": 0.141}, "H8": {"Vzz_1e21_V_per_m2": 2.81, "asymmetry": 0.02, "isotope": "2H", "quadrupole_coupling_size_MHz": 0.194, "highest_NQR_line_MHz": 0.147}, "H9": {"Vzz_1e21_V_per_m2": 2.77, "asymmetry": 0.03, "isotope": "2H", "quadrupole_coupling_size_MHz": 0.192, "highest_NQR_line_MHz": 0.145}, "H10": {"Vzz_1e21_V_per_m2": 2.91, "asymmetry": 0.07, "isotope": "2H", "quadrupole_coupling_size_MHz": 0.201, "highest_NQR_line_MHz": 0.154}, "H11": {"Vzz_1e21_V_per_m2": 2.94, "asymmetry": 0.07, "isotope": "2H", "quadrupole_coupling_size_MHz": 0.203, "highest_NQR_line_MHz": 0.156}, "H12": {"Vzz_1e21_V_per_m2": 2.85, "asymmetry": 0.03, "isotope": "2H", "quadrupole_coupling_size_MHz": 0.197, "highest_NQR_line_MHz": 0.149}, "H13": {"Vzz_1e21_V_per_m2": 2.78, "asymmetry": 0.03, "isotope": "2H", "quadrupole_coupling_size_MHz": 0.192, "highest_NQR_line_MHz": 0.146}, "C1": {"Vzz_1e21_V_per_m2": 2.98, "asymmetry": 0.14}, "C2": {"Vzz_1e21_V_per_m2": 2.71, "asymmetry": 0.19}, "C3": {"Vzz_1e21_V_per_m2": -1.01, "asymmetry": 0.7}, "C4": {"Vzz_1e21_V_per_m2": 2.97, "asymmetry": 0.34}, "C5": {"Vzz_1e21_V_per_m2": 2.68, "asymmetry": 0.22}, "C6": {"Vzz_1e21_V_per_m2": 2.64, "asymmetry": 0.25}, "C7": {"Vzz_1e21_V_per_m2": 2.92, "asymmetry": 0.17}, "C8": {"Vzz_1e21_V_per_m2": 0.78, "asymmetry": 0.5}, "C9": {"Vzz_1e21_V_per_m2": 0.38, "asymmetry": 0.77}, "C10": {"Vzz_1e21_V_per_m2": 0.81, "asymmetry": 0.7}, "C11": {"Vzz_1e21_V_per_m2": 4.13, "asymmetry": 0.67}, "C12": {"Vzz_1e21_V_per_m2": 4.03, "asymmetry": 0.68}, "O1": {"Vzz_1e21_V_per_m2": -11.2, "asymmetry": 0.82, "isotope": "17O", "quadrupole_coupling_size_MHz": 6.95, "highest_NQR_line_MHz": 1.89}, "O2": {"Vzz_1e21_V_per_m2": -11.1, "asymmetry": 0.86, "isotope": "17O", "quadrupole_coupling_size_MHz": 6.89, "highest_NQR_line_MHz": 1.86}}}, "structure": {"cell": {"a": 4.783, "b": 9.755, "c": 11.566, "alpha": 112.25, "beta": 99.4, "gamma": 97.11}, "sites": [["Cu", "1a", 0, 0, 0], ["H", "2i", 0.0433, 0.2993, 0.2823], ["H", "2i", 0.0578, 0.3338, 0.1467], ["H", "2i", 0.0948, 0.8486, 0.2957], ["H", "2i", 0.1663, 0.5871, 0.1925], ["H", "2i", 0.1251, 0.9376, 0.7136], ["H", "2i", 0.22, 0.092, 0.5469], ["H", "2i", 0.1744, 0.7241, 0.0561], ["H", "2i", 0.2068, 0.7715, 0.6081], ["H", "2i", 0.3073, 0.5656, 0.9666], ["H", "2i", 0.4053, 0.5588, 0.6095], ["H", "2i", 0.4645, 0.2967, 0.5002], ["H", "2i", 0.4394, 0.9492, 0.6517], ["H", "2i", 0.48, 0.3013, 0.8806], ["C", "2i", 0.0109, 0.2393, 0.6807], ["C", "2i", 0.0263, 0.6128, 0.2595], ["C", "2i", 0.0786, 0.6651, 0.786], ["C", "2i", 0.1136, 0.5042, 0.7163], ["C", "2i", 0.1877, 0.2064, 0.5937], ["C", "2i", 0.2898, 0.4693, 0.6283], ["C", "2i", 0.3248, 0.3218, 0.5671], ["C", "2i", 0.3034, 0.8817, 0.6857], ["C", "2i", 0.3647, 0.7761, 0.8549], ["C", "2i", 0.3709, 0.685, 0.0321], ["C", "2i", 0.4869, 0.222, 0.0282], ["C", "2i", 0.48, 0.8723, 0.8015], ["O", "2i", 0.2366, 0.1434, 0.9638], ["O", "2i", 0.2726, 0.0385, 0.1538]], "relaxed_in": "r²SCAN+rVV10", "starting_structure": "a measured one from the Crystallography Open Database"}, "ground_state": {"method": "r²SCAN+rVV10", "program": "dft", "energy_above_hull_meV_per_atom": 160, "magnetic_order": "ferromagnetic", "kind_of_order_is_decided_in_this_method": false}, "notes_on_the_results": {"notes": ["By Löwdin's projections, Cu's d orbitals hold 9.30 electrons, and dxy + dx²−y² − (dxz + dyz)/2 − dz² is +0.29, with z along the axis of Vzz. These counts move charge from anions to cations, so they compare only between sites with like neighbours, and to about 0.03 electron. A positive imbalance makes Vzz more positive, but uneven p orbitals, which aren't counted, often outweigh it.", "Where the asymmetry is near 1, Vzz's sign and axis say little.", "The remaining notes are on the crystal's structure and ground state.", "Its volume ends 8% smaller than in the measured structure from which it began. The calculation leaves out thermal and zero-point expansion.", "The magnetic order is undecided, since the lowest states are too close to rank with confidence."]}, "run_times": {"this_property": ["r²SCAN+rVV10 single point with electric field gradients (55 atoms, 96 k-points, spin-polarised): 70 s on 16 vCPUs (AMD EPYC).", "r²SCAN+rVV10 single point (55 atoms, 96 k-points, spin-polarised): 85 s on 16 vCPUs (AMD EPYC).", "Together these used 41 vCPU-minutes."]}}